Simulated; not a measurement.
{"formula": "Ba2MgFe2B2P4O18", "space_group": "P-1", "property": "relaxed structure and formation energy", "method": {"name": "r²SCAN+U (U = 2.5 eV on Fe)", "program": "dft", "known_error": "On oxides and halides with a U in our tests, it missed measured formation enthalpies by 0.03 eV per atom and volumes by 1% on average. Its competing phases and elements may have used any of our builds. Put on one zero, their energies agreed within 0.13 meV per atom in nine of ten, but about one magnetic run in fifty ended in another state."}, "notes": ["A learned potential took the relaxation's first steps, and DFT finished it. No distortion of lower symmetry was looked for, except any that an order of spins or orbitals brings, so the crystal may be unstable against one.", "The hull is built from a list of measured and predicted phases of these elements, in the same method. Most of those were relaxed by a learned potential and then loosely by DFT, which in a few left the potential's cell as it was.", "The energies of the metals with a U, and of O₂, F₂ and Cl₂, each have a shift that is fitted to measured formation enthalpies.", "A label such as P1 counts that element's sites, in the structure's order.", "In our tests on oxides, the gap in r²SCAN with a U missed measured ones by 0.5 eV on average, and was about as often too wide as too narrow.", "r²SCAN+U can choose the wrong magnetic order, or give one to a crystal that really has none."], "caution": "Some of these results are doubtful; see the notes after them.", "values": {"formation_energy_eV_per_atom": -2.718, "energy_above_hull_meV_per_atom": 22, "band_gap_eV": 3.66, "gap_is_direct": true, "least_direct_gap_eV": 3.66, "density_g_per_cm3": 3.97, "volume_Å3_per_atom": 12.18, "magnetic_order": "antiferromagnetic", "kind_of_order_is_decided_in_this_method": true, "net_moment_μB_per_formula_unit": 0.0, "dimensions_of_bonding": 3, "is_polar": false, "nearest_neighbours_Å": {"B–O": 1.39, "P–O": 1.5, "Mg–O": 1.94, "Fe–O": 1.97, "Ba–O": 2.72}, "neighbours": {"Ba": "10 O at 2.72 to 3.04 Å [1 more O at 3.65 Å]", "Mg": "4 O (2 at 1.94 and 2 at 2.02 Å) [MgO₄ square]", "Fe": "6 O at 1.97 to 2.35 Å [FeO₆ octahedron, uneven bonds, angles 78 to 103°]", "B": "4 O (1 at 1.39, 1 at 1.49 and 2 at 1.52 Å)", "P1 and P2": "4 O at 1.50 to 1.58 Å", "O1": "1 P at 1.55 Å, 1 Mg at 2.02 Å, 1 Fe at 2.35 Å and 1 Ba at 2.91 Å", "O2, O3 and O9": "1 P at 1.52 to 1.54 Å, 1 Fe at 2.04 to 2.22 Å (P–O–Fe 119 to 138°) and 2 Ba at 2.72 to 3.04 Å", "O4": "1 B at 1.39 Å, 1 Mg at 1.94 Å and 1 Fe at 1.97 Å", "O5 and O8": "1 B at 1.52 Å, 1 P at 1.56 to 1.58 Å (B–O–P 122 to 136°) and 1 Ba at 2.91 Å", "O6": "1 B at 1.49 Å and 1 P at 1.55 Å (B–O–P 131°)", "O7": "1 P at 1.50 Å, 1 Fe at 2.20 Å (P–O–Fe 136°) and 1 Ba at 2.77 Å"}, "shortest_distances_of_other_pairs_Å": {"Mg–Fe": 3.08, "Ba–Fe": 3.61}, "lowest_mixture_of_other_formulas": [{"formula": "BaBPO5", "space_group": "P3_121", "share_of_atoms": 0.552, "formation_energy_eV_per_atom": -2.999, "structure_is_from": "the Materials Project"}, {"formula": "Fe3(PO4)2", "space_group": "P2_1/c", "share_of_atoms": 0.299, "formation_energy_eV_per_atom": -2.156, "structure_is_from": "the Materials Project"}, {"formula": "Mg3(PO4)2", "space_group": "P2_1/c", "share_of_atoms": 0.149, "formation_energy_eV_per_atom": -2.946, "structure_is_from": "the Materials Project"}], "energy_above_that_mixture_meV_per_atom": 22}, "structure": {"cell": {"a": 5.358, "b": 8.111, "c": 8.244, "alpha": 89.76, "beta": 87.91, "gamma": 80.5}, "sites": [["Ba", "2i", 0.2207, 0.6193, 0.3123], ["Mg", "1a", 0, 0, 0], ["Fe", "2i", 0.2411, 0.698, 0.7901], ["B", "2i", 0.3886, 0.041, 0.7421], ["P", "2i", 0.2786, 0.3108, 0.9415], ["P", "2i", 0.2973, 0.2029, 0.4365], ["O", "2i", 0.0276, 0.2448, 0.978], ["O", "2i", 0.0516, 0.3104, 0.3874], ["O", "2i", 0.2295, 0.4483, 0.8112], ["O", "2i", 0.2345, 0.9396, 0.8175], ["O", "2i", 0.2407, 0.1448, 0.6125], ["O", "2i", 0.3642, 0.044, 0.3287], ["O", "2i", 0.3939, 0.3671, 0.0909], ["O", "2i", 0.4727, 0.1648, 0.8579], ["O", "2i", 0.4872, 0.6947, 0.5679]], "relaxed_in": "r²SCAN+U (U = 2.5 eV on Fe)", "before_relaxation": {"source": "a calculated one from the Alexandria database", "space_group": "P-1", "cell": {"a": 5.411, "b": 8.213, "c": 8.346, "alpha": 89.74, "beta": 87.71, "gamma": 80.58}, "sites": [["Ba", "2i", 0.2201, 0.6184, 0.3121], ["Mg", "1a", 0, 0, 0], ["Fe", "2i", 0.2394, 0.6988, 0.7908], ["B", "2i", 0.3857, 0.0417, 0.7407], ["P", "2i", 0.2791, 0.3104, 0.9412], ["P", "2i", 0.2989, 0.2026, 0.4357], ["O", "2i", 0.0281, 0.2447, 0.9797], ["O", "2i", 0.0531, 0.3085, 0.3863], ["O", "2i", 0.2277, 0.4485, 0.8129], ["O", "2i", 0.2309, 0.9419, 0.8162], ["O", "2i", 0.24, 0.1455, 0.6112], ["O", "2i", 0.3677, 0.0439, 0.3293], ["O", "2i", 0.3983, 0.3646, 0.0889], ["O", "2i", 0.4711, 0.1655, 0.8551], ["O", "2i", 0.4873, 0.6937, 0.5688]]}}, "notes_on_the_results": {"notes": ["Through its 10 O, Ba shares a face with 1 Fe, edges with 2 Ba, 2 Fe and 4 P, and corners with 2 Ba, 1 Mg, 1 Fe, 2 B and 2 P. Through its 4 O, Mg shares edges with 2 Fe, and corners with 2 Ba, 2 B and 2 P. Through its 6 O, Fe shares a face with 1 Ba, edges with 2 Ba and 1 Mg, and corners with 1 Ba, 1 B and 5 P. Through its 4 O, B shares corners with 2 Ba, 1 Mg, 1 Fe and 3 P. Through its 4 O, P1 shares edges with 2 Ba, and corners with 1 Ba, 1 Mg, 3 Fe and 1 B. Through its 4 O, P2 shares edges with 2 Ba, and corners with 1 Ba, 2 Fe and 2 B.", "The formation energy is relative to bcc Ba, hcp Mg, Fe's fitted energy, α-rhombohedral B, black P (measured enthalpies usually start from red P or else from white P, which lies higher) and O₂'s fitted energy.", "Another structure of this formula, one from the Materials Project in space group P1, lies 12 meV per atom below the crystal. That structure has a formation energy of −2.729 eV per atom and 12.1 Å³ per atom, and is listed with 29 atoms in its primitive cell. On its own mesh of k-points, that structure's gap is 3.2 eV in r²SCAN+U (a full calculation may find another magnetic order, and a gap that differs by about 1 eV).", "Occupations of the d shells' natural orbitals, out of 1 for each spin, with U = 2.5 eV on Fe: Fe, majority 1.00 × 4, 0.99 and minority 0.99, 0.12, 0.06, 0.04, 0.03.", "The electrons with a U may settle in several states, and this is the lowest that a search found in this cell.", "The band gap is direct, at the zone-boundary point k = (0.5, 0.5, 0). Here k is in the reciprocal axes of the conventional cell."]}, "run_times": {"relaxation_and_ground_state": ["The learned potential PET-OMat, first guess at the structure, which DFT may not use (29 atoms): 12 s on 4 vCPUs (AMD EPYC).", "r²SCAN+U single point, 29 runs: from 8 s (29 atoms, 32 k-points, light settings) to 82 s (29 atoms, 112 k-points, spin-polarised) on 16 vCPUs (AMD EPYC), summing to 9.8 min.", "r²SCAN+U search for the lowest filling of the orbitals, 2 runs (29 atoms, 8 k-points, spin-polarised, light settings): 52 s to 7.8 min each on 4 vCPUs (AMD EPYC).", "r²SCAN+U relaxation (29 atoms, 32 k-points, spin-polarised, 6 steps): 34 s on 16 vCPUs (AMD EPYC).", "r²SCAN+U single point with band energies, 2 runs (29 atoms, 112 k-points, spin-polarised): 76 s (bands at 25 k-points) and 89 s (bands at 111 k-points) on 16 vCPUs (AMD EPYC).", "Together these used 4.1 vCPU-hours."]}}